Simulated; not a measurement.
{"formula": "K3B6O10Br", "space_group": "R3m", "property": "an insulator's quasiparticle gap, with spin–orbit coupling", "method": {"name": "G₀W₀ with spin–orbit coupling, starting from the crystal as relaxed in r²SCAN", "program": "dft", "run_in": "G₀W₀ with spin–orbit coupling", "as_run": ["G₀W₀ from r²SCAN, by the DFT code, on the structure that r²SCAN relaxed in the DFT code, with the screening's full dependence on frequency and without phonons. Each band edge is then moved as spin–orbit coupling moves it in r²SCAN."], "by_quantity": ["band gap, least direct gap: G₀W₀ from r²SCAN, plus r²SCAN's shift by spin–orbit coupling"], "in_general": "One step of many-body perturbation theory corrects the band edges, usually r²SCAN's. With elements beyond Ni, each then moves as spin–orbit coupling moves it in r²SCAN. Excitons and phonons are left out. On 23 heavy-atom crystals it missed measured gaps by 0.2 eV on average and 0.9 at worst, mostly too wide. Beyond those, CsF's was 0.8 too narrow. Copper's filled d levels make gaps about 1 eV too narrow, probably partly because our basis is incomplete. The DFT code calculates the quasiparticle levels, and r²SCAN's with and without the coupling. Our own scripts extrapolate the first in plane waves and k-points, interpolate them onto the crystal's denser bands, and add the coupling's effect.", "caveats": ["Leaving out phonons usually makes such a gap too wide, but G₀W₀ itself can fall short here, and the two errors then partly cancel: against measured gaps with the phonons' narrowing removed, G₀W₀ from r²SCAN was 0.3 eV too narrow in MgO and 0.9 in LiF.", "No parameter was fitted to measurement, but r²SCAN is G₀W₀'s usual start here because it came nearest to measured gaps in tests, which may have included this crystal."]}, "notes": ["G₀W₀ from r²SCAN, by the DFT code, on the structure that r²SCAN relaxed in the DFT code, with the screening's full dependence on frequency and without phonons. Each band edge is then moved as spin–orbit coupling moves it in r²SCAN.", "Leaving out phonons usually makes such a gap too wide, but G₀W₀ itself can fall short here, and the two errors then partly cancel: against measured gaps with the phonons' narrowing removed, G₀W₀ from r²SCAN was 0.3 eV too narrow in MgO and 0.9 in LiF."], "values": {"band_gap_by_G₀W₀_plus_r²SCAN's_shift_by_spin–orbit_coupling_in_eV": 8.46, "least_direct_gap_by_G₀W₀_plus_r²SCAN's_shift_by_spin–orbit_coupling_in_eV": 8.46, "excess_of_the_least_direct_gap_over_the_band_gap_by_G₀W₀_plus_r²SCAN's_shift_by_spin–orbit_coupling_in_eV": 0}, "structure": {"cell": {"a": 10.114, "c": 8.859}, "sites": [["K", "9b", 0.1527, 0.8473, 0], ["B", "9b", 0.1501, 0.8499, 0.5538], ["B", "9b", 0.2461, 0.7539, 0.3359], ["O", "3a", 0, 0, 0.6624], ["O", "9b", 0.2222, 0.7778, 0.4928], ["O", "18c", 0.1002, 0.4328, 0.2572], ["Br", "3a", 0, 0, 0.2205]], "relaxed_in": "r²SCAN", "starting_structure": "a measured one from the Crystallography Open Database"}, "notes_on_the_results": {"notes": ["Band gap in G₀W₀, with spin–orbit coupling: 8.46 eV, direct, at Γ. Other k-points, in another valley or along a flat band, lie so near an edge in energy that whether the gap is direct is too close to tell. Taken at face value, the valence band is 0.05 eV lower at the zone-boundary point k = (0.5, 0, 0.5) than at Γ. Here k is in the reciprocal axes of the conventional cell. Without the coupling the band gap is 8.57 eV. The steps and the error that follow are of that gap.", "In r²SCAN, G₀W₀'s two edge states lie 5.93 eV apart. With bare exact exchange in place of r²SCAN's exchange and correlation they would lie 13.5 eV apart, so screening takes back 4.9 eV. The quasiparticles' weights Z are 0.83 at the top and 0.88 at the bottom.", "Convergence: 32 k-points, with the screening and the empty bands cut off at 100 eV, give an unconverged 8.31 eV. Extrapolating the mesh, from 16 and 32 points, changes that by −0.01 eV. Extrapolating the basis, by runs with harder PAW files and cutoffs of up to 260 eV on a coarser mesh, and by a remainder that is fitted to higher cutoffs in small cells, changes it by +0.28 eV. The numerical error is about ±0.06 eV, mostly from the basis."], "on_the_method": {"caveats": ["The numerical error is about ±0.06 eV, mostly from the basis."], "uncertainty_of_the_calculation": {"band gap": "0.06 eV"}}}, "run_times": {"this_calculation": ["G₀W₀@r²SCAN quasiparticle energies with their ground state, 4 runs (20 atoms): from 10 s (4 k-points, 650 bands, 100 eV screening cutoff) to 33 s (16 k-points, 650 bands, 100 eV screening cutoff) on 4 vCPUs (AMD EPYC), summing to 89 s.", "G₀W₀@r²SCAN quasiparticle energies with their ground state, 2 runs (20 atoms): 18 s (32 k-points, 650 bands, 100 eV screening cutoff) and 20 s (4 k-points, 2,551 bands, 260 eV screening cutoff) on 16 vCPUs (AMD EPYC).", "r²SCAN single point with band energies, 2 runs (20 atoms, 54 k-points): 8 s (bands at 4 k-points) and 8 s (bands at 1 k-point) on 4 vCPUs (AMD EPYC).", "r²SCAN+SOC single point with band energies (20 atoms, 54 k-points, with a search for the band edges over many further k-points): 68 s on 16 vCPUs (Intel Xeon).", "Together these used 35 vCPU-minutes."]}}